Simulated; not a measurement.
{"formula": "YAuGeTe3", "space_group": "Cmcm", "property": "one free layer's structure and bands, and the energy to peel it off the crystal", "method": {"name": "r²SCAN+rVV10, with HSE06 for the gap that is marked so", "program": "dft", "known_error": "In our tests its exfoliation energies lay within the wide scatter of measurements for three crystals and 35% under the one measurement for a fourth, the gaps of 11 monolayers were on average a fifth narrower than tunnelling spectra give on a substrate (which itself narrows them), and the ionisation energies of three dichalcogenides were within 0.15 eV of the usual values on a substrate, so that with the narrow gaps their affinities came out 0.4 to 0.6 eV too large, while wide-gap BN's ionisation energy was 1.5 eV too small. Those tests were all without HSE06."}, "notes": ["The layer's other figures leave out spin–orbit coupling.", "The shortest contact between the crystal's layers is Te–Te.", "The layer was relaxed with about 14 Å of vacuum between its images, keeping its symmetry, and wasn't tested for distortions or unstable vibrations. Its cell is converged to about 0.3% by its stress, with any steps made between relaxations in fixed cells.", "The space group and the ground state are the bulk crystal's, as are the sizes of the errors in the later notes, though their warnings about the method hold for the layer too."], "caution": "Some of these results are doubtful; see the notes after them.", "structure": {"free_layer": {"layer_group_in_its_standard_setting": "pmma", "cell": {"a": 4.129, "b": 11.367, "gamma": 90.0}, "columns": ["element", "x", "y", "height_Å"], "atoms": [["Y", 0.0, 0.0, 0.0], ["Y", 0.0, 0.5, 0.0], ["Au", 0.5, 0.25, -0.629], ["Au", 0.5, 0.75, 0.629], ["Ge", 0.0, 0.25, -2.541], ["Ge", 0.0, 0.75, 2.541], ["Te", 0.5, 0.0503, -2.234], ["Te", 0.5, 0.4497, -2.234], ["Te", 0.0, 0.75, -1.217], ["Te", 0.0, 0.25, 1.217], ["Te", 0.5, 0.5503, 2.234], ["Te", 0.5, 0.9497, 2.234]], "relaxed_in": "r²SCAN+rVV10"}, "bulk_crystal": {"cell": {"a": 4.121, "b": 14.761, "c": 11.288}, "sites": [["Y", "4a", 0, 0, 0], ["Au", "4c", 0, 0.4636, 0.25], ["Ge", "4c", 0, 0.8247, 0.25], ["Te", "4c", 0, 0.0899, 0.25], ["Te", "8f", 0, 0.3503, 0.0538]], "relaxed_in": "r²SCAN+rVV10", "starting_structure": "a calculated one from the Open Quantum Materials Database"}}, "values": {"exfoliation_energy_meV_per_Å2": 21.8, "exfoliation_energy_meV_per_atom": 84, "layer_band_gap_eV": 0.06, "layer_gap_is_direct": true, "layer_valence_top_at": "Γ", "layer_conduction_bottom_at": "Γ", "layer_band_gap_hse06_eV": 0.31, "layer_band_gap_with_spin_orbit_eV": 0.0, "layer_ionisation_energy_eV": 4.26, "layer_electron_affinity_eV": 4.2, "layer_magnetic_order": "none", "layer_thickness_between_outermost_nuclei_Å": 5.08, "layer_strain_when_freed_percent": {"least": 0.2, "greatest": 0.7}, "layer_spacing_in_the_crystal_Å": 7.38, "shortest_contact_between_layers_Å": 3.81}, "ground_state": {"method": "r²SCAN+rVV10", "program": "dft", "energy_above_hull_meV_per_atom": 124, "magnetic_order": "none"}, "notes_on_the_results": {"notes": ["Where the edges lie is less sure than the gap, since other valleys may come close.", "In HSE06, by the DFT code, at the same positions and without spin–orbit coupling, the layer's gap is 0.31 eV, direct or nearly so. The crystal's gap in HSE06 is zero.", "In the DFT code's r²SCAN+rVV10, the layer's gap is none, or under 0.05 eV, with spin–orbit coupling and 0.06 eV without. The coupling may have inverted the bands, which wasn't tested."]}, "run_times": {"this_property": ["r²SCAN+rVV10 single point, 9 runs (12 atoms): from 8 s (70 k-points, cell with vacuum) to 82 s (630 k-points) on 16 vCPUs, summing to 6.0 min.", "r²SCAN+rVV10 single point (12 atoms, 32 k-points, cell with vacuum): 47 s on 4 vCPUs (Intel Xeon).", "r²SCAN+rVV10 relaxation in a fixed cell, 4 runs (12 atoms, 70 k-points, cell with vacuum): from 35 s (6 steps) to 61 s (4 steps) on 16 vCPUs (Intel Xeon), summing to 3.2 min.", "r²SCAN+rVV10 single point with band energies, 4 runs (12 atoms, cell with vacuum): from 13 s (48 k-points, bands at 14 k-points) to 49 s (48 k-points, bands at 84 k-points) on 16 vCPUs, summing to 2.1 min.", "HSE06 single point with band energies, 2 runs (12 atoms, 10 k-points, cell with vacuum): 42 s (bands at 1 k-point) and 48 s (bands at 4 k-points) on 32 vCPUs (Intel Xeon).", "HSE06 single point with band energies (12 atoms, 81 k-points, bands at 4 k-points): 59 s on 16 vCPUs (Intel Xeon).", "r²SCAN+rVV10+SOC single point with band energies (12 atoms, 32 k-points, bands at 15 k-points, cell with vacuum): 54 s on 16 vCPUs (Intel Xeon).", "Together these used 4.4 vCPU-hours."]}}